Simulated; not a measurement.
{"series": "Zn adatoms at steps of Os", "what_changes": "the step", "about": "These values are gathered from the members' own records, and the series may have further members that aren't given here. A pair of members is compared in the methods that have both. The methods disagree on it if two put it in opposite orders, each by more than any stated margin, and it's otherwise too close to tell if one is within that margin. Signs are counted likewise. A percentage is null where the mean size is within the margin. Agreement between methods doesn't show that they're right.", "quantities": [{"quantity": "barrier for hopping along the step's foot, in eV", "methods_and_checks": ["Plane-wave PAW in the DFT code. Sites and paths were searched on a learned potential that was corrected to each member's first method, and were converged in every semilocal one, while any hybrid's values are single points. The steps lie only four to six rows apart, and wider terraces weren't tried. That, the slab's thinness and its k-mesh can each move a small value by a large part of itself. A barrier for hopping is the highest saddle on the lowest route that was found from the adatom's lowest site to a copy of it, less that site's energy. Against 5 measured barriers along steps, r²SCAN+rVV10's median error is 35% (0.27 eV), and against 10 measured Ehrlich–Schwoebel barriers it is 0.15 eV (120% of their mean size), with 0.68 eV the worst. PBEsol's are 39% and 136%, and RPBE's 30% and 98%. Always guessing the median measured value would err by 18% and 0.05 eV (44%), so both miss our marks. It was noticed afterwards that one measured descent probably counts from a trap at the step's brink. Counted so, r²SCAN+rVV10's median error falls to 0.10 eV (85%), which still misses. Real steps have kinks, at which descent can be easier."], "members": [{"member": "a B step (with a triangular microfacet) of Os(0001)", "r²SCAN+rVV10": 0.303, "PBEsol": 0.326, "RPBE": 0.236}, {"member": "an A step (with a square microfacet) of Os(0001)", "r²SCAN+rVV10": 0.6, "PBEsol": 0.59, "RPBE": 0.479}], "agreement": {"margin": 0.02, "all methods": {"on_each_member's_sign": {"agree": 2, "disagree": 0}, "on_each_pair's_order": {"agree": 1, "disagree": 0}}, "PBEsol against r²SCAN+rVV10": {"on_each_member's_sign": {"agree": 2, "disagree": 0}, "on_each_pair's_order": {"agree": 1, "disagree": 0}, "mean_difference": 0.0065, "mean_absolute_difference_as_percent_of_the_mean_size": 3.7, "mean_absolute_difference_in_changes_between_members_as_percent_of_their_mean_size": 11.1}, "RPBE against r²SCAN+rVV10": {"on_each_member's_sign": {"agree": 2, "disagree": 0}, "on_each_pair's_order": {"agree": 1, "disagree": 0}, "mean_difference": -0.094, "mean_absolute_difference_as_percent_of_the_mean_size": 20.8, "mean_absolute_difference_in_changes_between_members_as_percent_of_their_mean_size": 18.2}}}, {"quantity": "Ehrlich–Schwoebel barrier, by a hop, in eV", "methods_and_checks": ["Plane-wave PAW in the DFT code. Sites and paths were searched on a learned potential that was corrected to each member's first method, and were converged in every semilocal one, while any hybrid's values are single points. The steps lie only four to six rows apart, and wider terraces weren't tried. That, the slab's thinness and its k-mesh can each move a small value by a large part of itself. An Ehrlich–Schwoebel barrier is the descent's saddle less that of the terrace's hop. Against 5 measured barriers along steps, r²SCAN+rVV10's median error is 35% (0.27 eV), and against 10 measured Ehrlich–Schwoebel barriers it is 0.15 eV (120% of their mean size), with 0.68 eV the worst. PBEsol's are 39% and 136%, and RPBE's 30% and 98%. Always guessing the median measured value would err by 18% and 0.05 eV (44%), so both miss our marks. It was noticed afterwards that one measured descent probably counts from a trap at the step's brink. Counted so, r²SCAN+rVV10's median error falls to 0.10 eV (85%), which still misses. Real steps have kinks, at which descent can be easier."], "members": [{"member": "a B step (with a triangular microfacet) of Os(0001)", "r²SCAN+rVV10": 0.26, "PBEsol": 0.223, "RPBE": 0.127}, {"member": "an A step (with a square microfacet) of Os(0001)", "r²SCAN+rVV10": -0.011, "RPBE": -0.098}]}, {"quantity": "energy at the step's foot, from the terrace, in eV", "methods_and_checks": ["Plane-wave PAW in the DFT code. Sites and paths were searched on a learned potential that was corrected to each member's first method, and were converged in every semilocal one, while any hybrid's values are single points. The steps lie only four to six rows apart, and wider terraces weren't tried. That, the slab's thinness and its k-mesh can each move a small value by a large part of itself. It is negative where the step's foot binds the adatom more strongly than the terrace does. It wasn't checked against measurements."], "members": [{"member": "a B step (with a triangular microfacet) of Os(0001)", "r²SCAN+rVV10": -0.523, "PBEsol": -0.551, "RPBE": -0.38}, {"member": "an A step (with a square microfacet) of Os(0001)"}]}, {"quantity": "adsorption energy at the step's foot, in eV", "methods_and_checks": ["Plane-wave PAW in the DFT code. Sites and paths were searched on a learned potential that was corrected to each member's first method, and were converged in every semilocal one, while any hybrid's values are single points. The steps lie only four to six rows apart, and wider terraces weren't tried. That, the slab's thinness and its k-mesh can each move a small value by a large part of itself. An adsorption energy is from the clean slab and the free atom, and is negative where the atom binds. Against 26 measured adsorption energies of metal atoms, nearly all on metals, r²SCAN+rVV10's median error is 26% (0.53 eV; always guessing the measured median gives 15%), and it binds too strongly in 21. That misses our mark of 10%."], "members": [{"member": "a B step (with a triangular microfacet) of Os(0001)", "r²SCAN+rVV10": -2.523, "PBEsol": -2.437, "RPBE": -1.523}, {"member": "an A step (with a square microfacet) of Os(0001)", "r²SCAN+rVV10": -3.022, "PBEsol": -2.866, "RPBE": -1.95}], "agreement": {"margin": 0.02, "all methods": {"on_each_member's_sign": {"agree": 2, "disagree": 0}, "on_each_pair's_order": {"agree": 1, "disagree": 0}}, "PBEsol against r²SCAN+rVV10": {"on_each_member's_sign": {"agree": 2, "disagree": 0}, "on_each_pair's_order": {"agree": 1, "disagree": 0}, "mean_difference": 0.121, "mean_absolute_difference_as_percent_of_the_mean_size": 4.4, "mean_absolute_difference_in_changes_between_members_as_percent_of_their_mean_size": 14.0}, "RPBE against r²SCAN+rVV10": {"on_each_member's_sign": {"agree": 2, "disagree": 0}, "on_each_pair's_order": {"agree": 1, "disagree": 0}, "mean_difference": 1.04, "mean_absolute_difference_as_percent_of_the_mean_size": 37.4, "mean_absolute_difference_in_changes_between_members_as_percent_of_their_mean_size": 14.4}}}]}